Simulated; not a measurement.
{"formula": "TiTaNi6", "space_group": "P-6m2", "property": "plasma frequency and Fermi velocity", "method": {"name": "r²SCAN", "program": "The DFT code and BoltzTraP2 26.3.1", "known_error": "In our tests on 28 metals, its plasma frequencies missed the measured ones by 13% in the median and were mostly too high, most of all in the magnets Fe and FeSn, at 1.7 and 2.6 times the measured."}, "notes": ["BoltzTraP2 interpolated the bands from 444 irreducible k-points. The sums over the Fermi surface are at 300 K, without spin–orbit coupling. The plasma frequency is Drude's, unscreened. All electrons are taken to have one mean free path λ, which isn't calculated. Correlations that make electrons heavier are left out."], "structure": {"cell": {"a": 5.077, "c": 4.194}, "sites": [["Ti", "1a", 0, 0, 0], ["Ta", "1d", "1/3", "2/3", 0.5], ["Ni", "3j", 0.5053, 0.4947, 0], ["Ni", "3k", 0.8296, 0.1704, 0.5]], "relaxed_in": "r²SCAN", "starting_structure": "a calculated one from the Materials Project"}, "values": {"plasma_frequency_eV": 3.09, "rms_fermi_velocity_1e5_m_per_s": 3.21, "resistivity_times_mean_free_path_1e-16_ohm_m2": 18.2, "lowest_plasma_frequency_eV": 2.47, "highest_plasma_frequency_eV": 4.06, "resistivity_times_mean_free_path_along_best_axis_1e-16_ohm_m2": 9.31, "resistivity_times_mean_free_path_along_worst_axis_1e-16_ohm_m2": 34.9}, "ground_state": {"method": "r²SCAN", "program": "dft", "energy_above_hull_meV_per_atom": 11, "magnetic_order": "none"}, "notes_on_the_results": {"notes": ["The plasma frequency is 2.47 eV in the ab plane and 4.06 along c, with a root mean square of 3.09. On their own k-mesh, these sums have 0.42 states per eV and atom at the Fermi level.", "The resistivity times λ is 34.9 × 10⁻¹⁶ Ω m² in the ab plane and 9.31 along c, with a harmonic mean of 18.2."]}, "run_times": {"this_property": ["r²SCAN single point with band energies, 2 runs (8 atoms, 640 k-points): 25 s (bands at 72 k-points) and 34 s (bands at 189 k-points) on 4 vCPUs (AMD EPYC).", "r²SCAN single point with band energies, 3 runs (8 atoms, 640 k-points): from 14 s (bands at 320 k-points) to 17 s (bands at 444 k-points) on 16 vCPUs (AMD EPYC), summing to 47 s.", "BoltzTraP2, band interpolation and Boltzmann transport, 3 runs (8 atoms, 5 bands): from 3 s (72 irreducible k-points) to 5 s (444 irreducible k-points) on 4 vCPUs (AMD EPYC), summing to 12 s.", "Together these used 17 vCPU-minutes."]}}